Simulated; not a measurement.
{"formula": "BaNi2P4", "space_group": "Fddd", "property": "plasma frequency and Fermi velocity", "method": {"name": "r²SCAN", "program": "The DFT code and BoltzTraP2 26.3.1", "known_error": "In our tests on 28 metals, its plasma frequencies missed the measured ones by 13% in the median and were mostly too high, most of all in the magnets Fe and FeSn, at 1.7 and 2.6 times the measured."}, "notes": ["BoltzTraP2 interpolated the bands from 408 irreducible k-points. The sums over the Fermi surface are at 300 K, without spin–orbit coupling. The plasma frequency is Drude's, unscreened. All electrons are taken to have one mean free path λ, which isn't calculated. Correlations that make electrons heavier are left out."], "caution": "The crystal's structure or ground state is in some doubt; see the notes after the results.", "structure": {"origin_choice": 2, "cell": {"a": 5.278, "b": 9.801, "c": 18.818}, "sites": [["Ba", "8a", 0.125, 0.125, 0.125], ["Ni", "16g", 0.125, 0.125, 0.5053], ["P", "32h", 0.0658, 0.3179, 0.5669]], "relaxed_in": "r²SCAN", "starting_structure": "a guess, made by putting other elements into another crystal's structure, and relaxing or resizing it with learned potentials"}, "values": {"plasma_frequency_eV": 2.64, "rms_fermi_velocity_1e5_m_per_s": 3.61, "resistivity_times_mean_free_path_1e-16_ohm_m2": 27.2, "lowest_plasma_frequency_eV": 2.3, "highest_plasma_frequency_eV": 2.99, "resistivity_times_mean_free_path_along_best_axis_1e-16_ohm_m2": 20.6, "resistivity_times_mean_free_path_along_worst_axis_1e-16_ohm_m2": 35.0}, "ground_state": {"method": "r²SCAN", "program": "dft", "energy_above_hull_meV_per_atom": 25, "magnetic_order": "none"}, "notes_on_the_results": {"notes": ["The plasma frequency is 2.99 eV along b, 2.58 along a and 2.30 along c, with a root mean square of 2.64. On their own k-mesh, these sums have 0.36 states per eV and atom at the Fermi level.", "The resistivity times λ is 20.6 × 10⁻¹⁶ Ω m² along b, 30.2 along a and 35.0 along c, with a harmonic mean of 27.2.", "The remaining notes are on the crystal's structure and ground state.", "The crystal lies 25 meV per atom above another structure of this formula, one from the Materials Project in space group Immm."]}, "run_times": {"this_property": ["r²SCAN single point with band energies, 5 runs (14 atoms, 240 k-points): from 10 s (bands at 65 k-points) to 33 s (bands at 176 k-points) on 16 vCPUs (Intel Xeon), summing to 2.1 min.", "BoltzTraP2, band interpolation and Boltzmann transport, 3 runs (14 atoms, 6 bands): from 3 s (65 irreducible k-points) to 4 s (408 irreducible k-points) on 4 vCPUs (AMD EPYC), summing to 10 s.", "Together these used 34 vCPU-minutes."]}}